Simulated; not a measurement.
{"kind": "the pinning of a ferroelectric domain wall by a point defect", "material": "AlN", "phase": "wurtzite (P6₃mc), whose non-polar parent has flat hexagonal layers. That phase is assumed, and needn't be the stable one, nor switch in practice", "condition": "on its own relaxed lattice", "wall": "180° wall on (10-10), the zigzag inversion boundary IDB*", "defect": "B in place of Al paired with O in place of N, with a charge of +1", "site": "at (0.333, 0.667, 0) and (0.333, 0.667, −0.5) of the non-polar parent's cell", "method": "Plane-wave PAW DFT at 0 K, with no applied field and no zero-point energy, in our DFT code, whose builds are named with the runs below. The main method is r²SCAN+rVV10, on whose forces the structures were relaxed. The periodic cell has 216 sites and two walls, and is 24 Å long. Its vectors are held at the clean cell's, midway through a step. The defect repeats every 9.3 Å along the wall, one to 93 Å², and every energy is for that area. A uniform background balances its charge, with no correction. Its images make a charged sheet, whose field can attract a wall that is more polarisable than a domain. One wall was put at 4 places, 2.7 Å apart. At each, the defect began on its own site, wherever the switching had carried that, and its diffusion wasn't searched. Deep in a domain the defect lies 7.2 Å or more from either wall. Each time DFT relaxed it, the learned potential PET-MAD then relaxed 11 shaken copies, and DFT tried the lowest other forms that it found, and those from the wall's other places, if any. A wall's stated distance leaves out any slide or lean of under a fifth of a step. At its lowest place, the host's moves and any empty site count from a clean cell whose wall lies only about there, which can shift them by 0.1 Å or more. A climbing elastic band joins each place to the next. It began on the clean wall's path, and on another too where PET-MAD found a lower one from other orders of the moving rows. The wall was held flat, so that all the rows of atoms in one plane reverse together, and PET-MAD proposed the band's steps. A wall that moves row by row meets lower barriers. The values in r²SCAN, PBEsol, LDA and HSE06 are single points on the main method's structures, stretched to each one's own lattice, which tend to agree better than separate relaxations would. Our DFT code's energies are on a shifted 2×2×1 k-mesh, at a cutoff of 540 eV (510 in HSE06). Its search for lower electronic states was on for each of those points, which were closed shells, without spin.", "numerical_checks": "For 55 cases in AlN, GaN and ZnO, a cell of 1.5 or 2 times the area, with longer columns, changed 54 bindings by 0.012 eV on average (7% of their mean size, and 0.15 eV at most, though some under 0.04 eV rose by half or more), and one by 0.22 eV, or 46% (GaN's N vacancy with a charge of +3, which took another form in the wider cell). But the barrier through the defect, less the clean wall's, fell in 46 of the 47 that have one, on average by about 100% of its mean size, and in nine enough to change its sign. For three defects in PbTiO₃, at 2.25 times the area, those two changes were 27% and 87%. For six at HfO₂'s Pbca wall, at twice the area, they were 7% and 104%, and for a charged vacancy the second changed sign. At another of HfO₂'s (010) walls three bindings fell by 8 to 38%, most for a charged vacancy that had held the wall partway through a step. So barriers, and such bindings, hold only for the cell that is named. Other walls of fluorites, and the niobates, hadn't been compared so. In 16 cases VASP's bindings on the same structures differed by 4% on average. Three times as many shaken copies changed none of 15 defects in AlN, HfO₂ and PbTiO₃ by over 1 meV, but shakes can miss a lower form altogether. Only fluorites can have had such starts, and the method says if they did. ", "series": ["The 180° wall on (10-10), the zigzag inversion boundary IDB*, in AlN, on its own relaxed lattice, with a defect at (0.333, 0.667, 0) and (0.333, 0.667, −0.5) of the non-polar parent's cell, in a supercell of 216 sites, changing the defect"], "lab_check": "No measured barrier or binding energy was found, nor any directly measured wall energy, so those are unchecked. The main method met five of six marks on walls' structure and gap, which were set beforehand. At GaN's (10-10) wall one domain's Ga layers lie 7.5 pm along c from the other's N layers, against a measured 8 ± 1 (7% less), and the wall expands by 4.7 pm, against 0 ± 4, which is the miss (1.7% of the planes' spacing; Labat et al., doi:10.1021/acsnano.5b03857). That plane is lower than (11-20), as is seen. The gap there is unchanged within 0.4%, where luminescence suggests a fall of 0.55% (arXiv:1607.04036). That met its mark only barely, so small changes of a gap shouldn't be trusted. In GaN with 31% Sc, the steps between facing columns are 2% larger for the metals, and 15% smaller for N, than those imaged in a film that its authors modelled at that share (arXiv:2312.08645).", "frame": "The wall lies in the xy plane, with the domain A above it and B below, and a step moves it upwards, so that B grows. From the non-polar parent, A's cations are shifted against its anions towards +x, and B's towards −x, and at a 90° wall both towards +z as well. A row is a line of atoms along x.", "meanings": "The binding energy is how far the lowest of the wall's places lies below the defect deep in the domain that it prefers. It's about zero or negative for a defect that repels the wall. The highest climb is the largest rise from any place to a later one as the wall passes, where steps beyond those calculated are taken to have the clean barrier.", "binding_energy_eV": {"r²SCAN+rVV10": -0.001, "r²SCAN": 0.0, "PBEsol": -0.002, "LDA": -0.002, "HSE06": -0.001}, "energy_deep_in_B_less_that_deep_in_A_eV": {"r²SCAN+rVV10": -0.596, "r²SCAN": -0.633, "PBEsol": -0.443, "LDA": -0.415, "HSE06": -0.586}, "clean_wall's_barrier_eV": {"r²SCAN+rVV10": 3.109, "r²SCAN": 3.11, "PBEsol": 2.868, "LDA": 2.976, "HSE06": 3.071}, "barrier_of_the_step_through_the_defect_upwards_and_downwards_eV": {"r²SCAN+rVV10": [2.078, 2.317], "r²SCAN": [2.073, 2.341], "PBEsol": [1.983, 2.111], "LDA": [2.074, 2.173], "HSE06": [2.096, 2.323]}, "highest_climb_to_pass_the_defect_upwards_and_downwards_eV": {"r²SCAN+rVV10": [3.109, 3.705], "r²SCAN": [3.11, 3.743], "PBEsol": [2.868, 3.311], "LDA": [2.976, 3.391], "HSE06": [3.071, 3.656]}, "agreement": "Every method puts the defect's binding energy to the wall within 0.02 of zero. The methods agree on the sign of the barrier of the step through the defect, as the mean of its two directions, less the clean wall's, and span 10% of the largest value. The methods agree on the sign of the highest climb to pass the defect, in the harder direction, less the clean wall's barrier, and span 34% of the largest value.", "as_the_wall_passes": {"states": ["defect deep in A", "wall 3.6 Å below the pair's middle", "top of band 1", "wall 0.9 Å below the pair's middle", "top of band 2", "wall 1.8 Å above the pair's middle", "top of band 3", "wall 4.5 Å above the pair's middle", "defect deep in B"], "energies_eV": {"r²SCAN+rVV10": [0.0, -0.032, 3.071, -0.336, 1.743, -0.574, 2.503, -0.595, -0.596], "r²SCAN": [0.0, -0.031, 3.068, -0.341, 1.733, -0.609, 2.468, -0.633, -0.633], "PBEsol": [0.0, -0.029, 2.83, -0.309, 1.674, -0.437, 2.412, -0.441, -0.443], "LDA": [0.0, -0.03, 2.939, -0.309, 1.765, -0.408, 2.548, -0.413, -0.415], "HSE06": [0.0, -0.03, 3.028, -0.342, 1.754, -0.569, 2.475, -0.585, -0.586]}}, "in_r²SCAN+rVV10": {"clean_wall_energy_mJ_per_m2": 257, "single_domain": {"lattice_Å": {"a": 3.104, "c": 4.973}, "change_of_polarisation_as_the_wall_passes_by_Berry_phases_µC_per_cm2": 269.7}, "deep_in_A": {"B in place of Al": {"distances_to_the_nearest_counter_ions_Å": [1.66, 1.66, 1.68, 1.68, 3.14], "Bader_charge": 2.19}, "O in place of N": {"distances_to_the_nearest_counter_ions_Å": [1.92, 1.92, 1.93, 1.94, 3.14], "Bader_charge": -1.8}, "from_the_first_part_to_the_second_Å": [-3.13, 0.0, 0.01], "furthest_move_of_a_host_atom": "N, by 0.23 Å"}, "deep_in_B": {"B in place of Al": {"distances_to_the_nearest_counter_ions_Å": [1.53, 1.54, 1.54, 2.61, 2.66], "Bader_charge": 2.26}, "O in place of N": {"distances_to_the_nearest_counter_ions_Å": [1.84, 1.84, 1.84, 2.61, 2.81], "Bader_charge": -1.75}, "from_the_first_part_to_the_second_Å": [-2.61, 0.0, 0.0], "furthest_move_of_a_host_atom": "N, by 0.26 Å"}, "at_the_lowest_of_the_wall's_places": {"B in place of Al": {"distances_to_the_nearest_counter_ions_Å": [1.53, 1.54, 1.54, 2.61, 2.66], "Bader_charge": 2.26}, "O in place of N": {"distances_to_the_nearest_counter_ions_Å": [1.84, 1.84, 1.84, 2.61, 2.81], "Bader_charge": -1.75}, "from_the_first_part_to_the_second_Å": [-2.61, 0.0, 0.0], "furthest_move_of_a_host_atom": "N, by 0.26 Å"}}, "from_the_last_filled_level_to_the_first_empty_one_on_the_k-mesh_deep_in_A_deep_in_B_and_at_the_lowest_place_eV": {"about": "The charged sheet bends the bands across this cell, which can narrow these by 1 eV or more, and in a squat cell its images can widen them. So they're neither the crystal's gap nor a lone defect's level.", "r²SCAN+rVV10": [5.1, 5.0, 4.96], "HSE06": [5.86, 5.76, 5.72], "with_the_walls_and_no_defect": {"r²SCAN+rVV10": 5.5, "HSE06": 6.26}}, "structure_in_r²SCAN+rVV10": {"about": "The atoms within 3.9 Å of the first-named part of the defect at the lowest of the wall's places, in Å from it.", "atoms": ["B 0.000 0.000 0.000", "N 0.106 0.000 -1.530", "N 0.107 -1.335 0.766", "N 0.107 1.335 0.766", "O -2.605 0.000 0.003", "N 2.658 0.000 0.002", "Al 2.053 -1.531 0.881", "Al 2.054 1.531 0.881", "Al 2.056 0.000 -1.766", "Al -0.466 1.542 -2.611", "Al -0.466 -1.542 -2.611", "Al -0.466 -1.499 2.650", "Al -0.466 1.499 2.650", "Al -0.462 -3.059 -0.020", "Al -0.462 3.059 -0.020", "Al -2.984 1.563 0.896", "Al -2.986 0.000 -1.798", "Al -2.984 -1.563 0.896", "N 0.121 0.000 3.554", "N 0.125 3.108 -1.784", "N 0.125 -3.108 -1.784", "N -2.350 -1.535 2.651", "N -2.350 1.535 2.651", "N -2.359 1.536 -2.645", "N -2.359 -1.536 -2.645", "N -2.355 -3.080 0.005", "N -2.355 3.080 0.005"]}, "run_times": ["r²SCAN+rVV10 relaxation of the unit cell in our DFT code, with starts or steps proposed by the learned potential PET-MAD, and its Berry phases (4 atoms): 26 s on 8 vCPUs (AMD EPYC).", "r²SCAN+rVV10 relaxations and elastic bands of a clean wall in our DFT code, with starts or steps proposed by the learned potential PET-MAD (36 atoms): 259 s on 8 vCPUs (AMD EPYC).", "r²SCAN+rVV10 single points in our DFT code, with a search for lower electronic states, 2 runs (36 to 216 atoms): 39 to 346 s each on 8 vCPUs (AMD EPYC).", "r²SCAN+rVV10 relaxations and elastic bands of the clean wall in the defect's cell, in our DFT code, with starts or steps proposed by the learned potential PET-MAD (216 atoms): 1,138 s on 16 vCPUs (AMD EPYC).", "r²SCAN+rVV10 relaxations of the defect with the wall at one place, in our DFT code, with starts or steps proposed by the learned potential PET-MAD, 6 runs (216 atoms): 114 to 204 s each on 16 vCPUs (AMD EPYC, Intel Xeon).", "r²SCAN+rVV10 relaxations in our DFT code, where the defect's forms at the wall's places differed, from each other's: 5 s on 16 vCPUs (AMD EPYC).", "r²SCAN+rVV10 elastic bands of one step of the wall, in our DFT code, with starts or steps proposed by the learned potential PET-MAD, 3 runs (216 atoms): 1,154 to 2,616 s each on 16 vCPUs (Intel Xeon).", "r²SCAN relaxation of the unit cell in our DFT code, with starts or steps proposed by the learned potential PET-MAD, and its Berry phases (4 atoms): 22 s on 8 vCPUs (AMD EPYC).", "r²SCAN single points in our DFT code, with a search for lower electronic states (216 atoms): 166 s on 8 vCPUs (AMD EPYC).", "PBEsol relaxation of the unit cell in our DFT code, with starts or steps proposed by the learned potential PET-MAD, and its Berry phases (4 atoms): 20 s on 8 vCPUs (AMD EPYC).", "PBEsol single points in our DFT code, with a search for lower electronic states (216 atoms): 149 s on 8 vCPUs (AMD EPYC).", "LDA relaxation of the unit cell in our DFT code, with starts or steps proposed by the learned potential PET-MAD, and its Berry phases (4 atoms): 17 s on 8 vCPUs (AMD EPYC).", "LDA single points in our DFT code, with a search for lower electronic states (216 atoms): 111 s on 8 vCPUs (AMD EPYC).", "HSE06 relaxation of the unit cell in our DFT code, with starts or steps proposed by the learned potential PET-MAD (4 atoms): 19 s on 8 vCPUs (AMD EPYC).", "HSE06 single points in our DFT code, with a search for lower electronic states (216 atoms): 57 s on one H200.", "r²SCAN+rVV10 single points in our DFT code, with a search for lower electronic states (216 atoms): 518 s on 16 vCPUs (Intel Xeon).", "r²SCAN single points in our DFT code, with a search for lower electronic states (216 atoms): 222 s on 16 vCPUs (AMD EPYC).", "PBEsol single points in our DFT code, with a search for lower electronic states (216 atoms): 191 s on 16 vCPUs (AMD EPYC).", "LDA single points in our DFT code, with a search for lower electronic states (216 atoms): 137 s on 16 vCPUs (AMD EPYC).", "HSE06 single points in our DFT code, with a search for lower electronic states (216 atoms): 4,004 s on 16 vCPUs (Intel Xeon)."]}